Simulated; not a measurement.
{"formula": "Sr4Al6CrO16", "space_group": "I-4m2", "property": "spin–orbit splittings at the band edges", "method": {"name": "r²SCAN with spin–orbit coupling", "program": "dft", "known_error": "In our tests on 11 semiconductors with no atom heavier than tellurium, r²SCAN's split-off energies were typically 5% under the measured ones (in Carrier and Wei, arXiv:cond-mat/0403409), while its gaps are usually too narrow, and its spin splittings have had only one test against measurement (Sakano et al., arXiv:1205.3005)."}, "notes": ["The bands, and so the gap, were made self-consistent with spin–orbit coupling, with no atom moved.", "The remaining notes are on the crystal's structure and ground state.", "In a chromate or an alkali metal's vanadate, the gap in r²SCAN can be too wide, as four were by 15 to 23% in our tests."], "structure": {"cell": {"a": 9.402, "c": 9.552}, "sites": [["Sr", "8g", 0.2435, 0.2435, 0], ["Al", "2a", 0, 0, 0], ["Al", "2b", 0, 0, 0.5], ["Al", "8i", 0.2485, 0, 0.2532], ["Cr", "2c", 0, 0.5, 0.25], ["O", "8h", 0.3388, 0.8388, 0.25], ["O", "8i", 0.1553, 0, 0.0966], ["O", "8i", 0.1635, 0, 0.4145], ["O", "8i", 0.3572, 0, 0.8507]], "relaxed_in": "r²SCAN", "starting_structure": "a calculated one from the Materials Project"}, "values": {"r²SCAN_gap_without_the_coupling_eV": 2.81, "r²SCAN_gap_with_the_coupling_eV": 2.81, "valence_top_at": "Γ", "conduction_bottom_at": "Γ", "valence_spin_splitting_meV": 0, "valence_spin_splitting_coefficient_α_eV_Å": "under 0.05", "conduction_spin_splitting_meV": 0, "conduction_spin_splitting_coefficient_α_eV_Å": "under 0.05"}, "ground_state": {"method": "r²SCAN", "program": "dft", "energy_above_hull_meV_per_atom": 8, "magnetic_order": "none"}, "notes_on_the_results": {"notes": ["Without the coupling, neither edge is a threefold level that lies clear of the other bands, so no split-off energy is given.", "Spins at the valence edge: the band's two branches lie within 1 meV of each other. Near Γ they have no splitting that is linear in k, or one with a coefficient under 0.05 eV Å.", "Spins at the conduction edge: the band's two branches lie within 1 meV of each other. Near Γ they have no splitting that is linear in k, or one with a coefficient under 0.05 eV Å.", "The remaining notes are on the crystal's structure and ground state.", "The crystal lies 8 meV per atom above another structure of this formula, in space group Pna2_1."]}, "run_times": {"this_property": ["r²SCAN+SOC single point with band energies (27 atoms, 3×3×3 k-mesh, with a search for the band edges over many further k-points): 69 s on 16 vCPUs (AMD EPYC)."]}}